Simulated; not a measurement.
{"title": "On ZnF₂(110) with one added ZnF₂ unit, one Zn atom takes 2 acac in exchange for the surface's halide", "sort": "ligand exchange", "process": "A model of a step in thermal atomic layer etching. Materials and reagents are varied systematically, so this pair needn't be a known or workable etch.", "surface": "ZnF₂(110) with one added ZnF₂ unit. The reacting atom is the added Zn. It starts with 5 F as neighbours, of which no F is terminal.", "notation": "Each energy is that of its equation's right side less the left, so it's negative where energy is released. What isn't in square brackets is a gas. acac is acetylacetonate.", "series": [{"series": "On fluorides and fluorinated surfaces, a metal atom takes 2 acac in exchange for the surface's halide", "what_changes": "the surface", "here": "ZnF₂(110) with one added ZnF₂ unit"}, {"series": "On surfaces of ZnF₂, a metal atom takes 2 acac in exchange for the surface's halide", "what_changes": "the face or the site", "here": "ZnF₂(110) with one added ZnF₂ unit"}, {"series": "On ZnF₂(110) with one added ZnF₂ unit, one Zn atom takes 2 of an anionic ligand in exchange for the surface's halide", "what_changes": "the ligand", "here": "acac"}, {"series": "On ZnF₂(110) with one added ZnF₂ unit, one Zn atom takes one acac after another", "what_changes": "their number", "here": 2}, {"series": "On fluorides and fluorinated surfaces, a metal atom takes as many acac as its valence", "what_changes": "the surface", "here": "ZnF₂(110) with one added ZnF₂ unit"}], "method": {"slab": "The slab was cut from the crystal, at r²SCAN+rVV10's lattice, as a stoichiometric and nonpolar one whose ending the learned potential PET-MAD chose. Both its sides were relaxed in r²SCAN+rVV10 before its lowest atoms were held. One formula unit was then put on top, in the lowest place that the potential found, as a model of a rough surface. For this record DFT relaxed all but the 40 held atoms of the slab's 147 (Zn₄₉F₉₈), in a periodic cell of 13.24 by 14.13 Å at 62° (1.65 nm²) that is 30 Å high.", "dft": "Plane-wave PAW DFT in our DFT code, with a cutoff of 570 eV (around which the plane waves fade out), the Γ point alone, Gaussian smearing of 0.02 eV and a dipole correction. Each gas is one molecule in a box, at the same cutoff. Structures were converged on r²SCAN+rVV10's own forces, to 0.03 eV/Å unless a doubt says otherwise, by our optimiser, in which a learned potential only chooses the next point. Each energy is then a single point with a search for lower electronic states, magnetic ones included. The values in HSE06-D3(BJ), rev-vdW-DF2, RPBE and ωB97M-V are such single points on r²SCAN+rVV10's structures, and not those methods' own minima or saddles. RPBE has no dispersion term, so can put a state that dispersion binds, as it does a large adsorbed molecule, far too high. VASP 6.6.1 repeated r²SCAN+rVV10's single points, with its own PAW datasets and a cutoff of 600 eV.", "search": "Each changed surface was searched with the potential PET-MAD-S 1.6, learned from r²SCAN without spin, with D3(BJ) added, in 144 to 480 relaxations from random starts, short hot dynamics, ligands placed anew and hops of anions. Only forms in which every ligand is whole and bonded to the reacting atom, and no other metal atom has moved by over 1.6 Å, were counted. Those counts include a deeper search, from new starts and with more moves of anions, for the surface with 2 acac on its Zn atom and 2 F fewer and the surface without its Zn atom and 2 F. The vacancy was also searched without the limit on moves, which gained 0.1 eV at most. Molecules' shapes and spins were searched with the learned potential OrbMol-v2. DFT relaxed the lowest one or few of each, and its own lowest is given. A lower form may exist.", "crystal": "The bulk crystal is ZnF₂ in the space group P4_2/mnm, relaxed in r²SCAN+rVV10, with a 5×5×7 mesh of k-points."}, "known_errors": ["This sort missed our check against the temperatures at which chlorosilanes and TiCl₄ begin to etch fluoride powders, which tests only an order. Over 17 cases, the energy of an atom's whole removal from one flat face in r²SCAN+rVV10 put 28 of 38 like pairs (74%) in the measured order, where the mark was 75% and chance gives 50%. Those cases rest on seven slabs, and no other ligand or sort of surface was tested.", "A search with twice the effort and another seed led DFT to a form of one of the changed surfaces over 0.1 eV lower in 11 of 46 repeated cases (by up to 1.33 eV). Those repeats were made without any deeper search. On halides, slabs with 1.5 to 2.1 times the atoms changed 12 cases' energies by 0.076 eV on average (2.1% of their mean size), and by at most 0.22. VASP, on the same structures and where it found the same total moments, changed 26 cases' energies by 0.035 eV on average (1.3% of their mean size), and by at most 0.18. A finer k-mesh changed 24 cases' energies by 0.007 eV on average (0.2% of their mean size), and by at most 0.08.", "With two or more ligands on the atom, one search alone can miss a far lower form. ", "Molecules and crystals passed our check of the changes between like cases, against measured or tabulated enthalpies, which include the vibrations that these energies lack. r²SCAN+rVV10's mean errors, with their shares of the enthalpies' mean size, were 0.17 eV (5%) for 19 sublimations of halides, 0.10 eV (9%) for 13 gaseous dimers and adducts, 0.31 eV (33%) for 9 gas reactions that each exchange two to four F for Cl (half of it from InF₃ alone) and 0.33 eV (35%) for 4 reactions that form gaseous acetylacetonates. In the first two groups its values mostly lie above the enthalpies. On r²SCAN+rVV10's structures the four shares were 4, 8, 50 and 52% in HSE06-D3(BJ); 11, 10, 39 and 46% in rev-vdW-DF2; 43, 42, 41 and 53% in RPBE; 4, 5, 35 and 24% in ωB97M-V.", "Energies are electronic ones, extrapolated to no smearing, with no zero-point, thermal or entropy terms and no spin–orbit coupling. They hold for this slab and coverage, and the slab's size wasn't varied for this case.", "These are differences between minima. No barrier was calculated, nor any decomposition of the ligands, and each gas is the one written molecule, though some would condense or form larger ones."], "values": [{"quantity": "energy to take up the last ligand from its acid", "definition": "[the surface with 1 acac on its Zn atom and 1 F fewer] + Hacac → [the surface with 2 acac on its Zn atom and 2 F fewer] + HF", "eV": {"r²SCAN+rVV10": -0.51, "HSE06-D3(BJ)": -0.4, "rev-vdW-DF2": -0.27, "RPBE": 0.93, "ωB97M-V": -0.57, "r²SCAN+rVV10 in VASP": -0.52}, "agreement": "The 4 methods with dispersion agree on the sign, and span 0.30 eV, or 59% of r²SCAN+rVV10's value. RPBE, without dispersion, has the opposite sign to r²SCAN+rVV10."}, {"quantity": "energy for the atom to leave with its ligands", "definition": "[the surface with 2 acac on its Zn atom and 2 F fewer] → [the surface without its Zn atom and 2 F] + Zn(acac)₂", "eV": {"r²SCAN+rVV10": 2.9, "HSE06-D3(BJ)": 2.42, "rev-vdW-DF2": 2.11, "RPBE": -0.4, "ωB97M-V": 2.79, "r²SCAN+rVV10 in VASP": 2.92}, "agreement": "The 4 methods with dispersion agree on the sign, and span 0.79 eV, or 27% of r²SCAN+rVV10's value. RPBE, without dispersion, has the opposite sign to r²SCAN+rVV10."}, {"quantity": "energy for the atom to leave as its plain halide", "definition": "[the starting surface] → [the surface without its Zn atom and 2 F] + ZnF₂", "eV": {"r²SCAN+rVV10": 2.56, "HSE06-D3(BJ)": 2.16, "rev-vdW-DF2": 1.79, "RPBE": 0.72, "ωB97M-V": 2.41, "r²SCAN+rVV10 in VASP": 2.56}, "agreement": "The 4 methods with dispersion agree on the sign, and span 0.77 eV, or 30% of r²SCAN+rVV10's value. RPBE, without dispersion, has the same sign as r²SCAN+rVV10."}, {"quantity": "energy of the whole removal from this site", "definition": "[the starting surface] + 2 Hacac → [the surface without its Zn atom and 2 F] + Zn(acac)₂ + 2 HF", "eV": {"r²SCAN+rVV10": 1.46, "HSE06-D3(BJ)": 1.06, "rev-vdW-DF2": 0.99, "RPBE": 0.2, "ωB97M-V": 1.24, "r²SCAN+rVV10 in VASP": 1.46}, "agreement": "The 4 methods with dispersion agree on the sign, and span 0.47 eV, or 32% of r²SCAN+rVV10's value. RPBE, without dispersion, has the same sign as r²SCAN+rVV10."}, {"quantity": "energy of the whole removal from the bulk crystal", "definition": "[one Zn atom's share of the bulk crystal] + 2 Hacac → Zn(acac)₂ + 2 HF", "eV": {"r²SCAN+rVV10": 1.75, "HSE06-D3(BJ)": 1.48, "rev-vdW-DF2": 1.38, "RPBE": 0.75, "ωB97M-V": 1.56}, "agreement": "The 4 methods with dispersion agree on the sign, and span 0.37 eV, or 21% of r²SCAN+rVV10's value. RPBE, without dispersion, has the same sign as r²SCAN+rVV10."}, {"quantity": "energy to take up the last ligand from another reagent", "definition": "[the surface with 1 acac on its Zn atom and 1 F fewer] + Sn(acac)₂ → [the surface with 2 acac on its Zn atom and 2 F fewer] + SnF(acac)", "eV": {"r²SCAN+rVV10": -0.74, "HSE06-D3(BJ)": -0.63, "rev-vdW-DF2": -0.53, "RPBE": 0.36, "ωB97M-V": -0.72, "r²SCAN+rVV10 in VASP": -0.75}, "agreement": "The 4 methods with dispersion agree on the sign, and span 0.21 eV, or 28% of r²SCAN+rVV10's value. RPBE, without dispersion, has the opposite sign to r²SCAN+rVV10."}, {"quantity": "energy of the whole removal from this site by that reagent", "definition": "[the starting surface] + 2 Sn(acac)₂ → [the surface without its Zn atom and 2 F] + Zn(acac)₂ + 2 SnF(acac)", "eV": {"r²SCAN+rVV10": 1.0, "HSE06-D3(BJ)": 0.6, "rev-vdW-DF2": 0.47, "RPBE": -0.94, "ωB97M-V": 0.95, "r²SCAN+rVV10 in VASP": 1.0}, "agreement": "The 4 methods with dispersion agree on the sign, and span 0.53 eV, or 53% of r²SCAN+rVV10's value. RPBE, without dispersion, has the opposite sign to r²SCAN+rVV10."}], "notes": ["With 2 acac, the Zn atom has moved 3.0 Å from its site."], "states": {"about": "All of these are r²SCAN+rVV10's, unless a key names another method. An atom's number is its place in the cell, and a bonded neighbour is any atom within about 1.3 times the sum of the covalent radii. A slab's gap and edges are those of the whole thin slab at its k-points, surface states and underside included, so they aren't the material's own. Where a molecule has no bound empty level, its LUMO is a state of its box. The dipole is the whole cell's, and is positive where its positive end is on top. Numbers differ from state to state. Positions are those of the reacting atom, its ligands and their bonded neighbours, or of the atoms around a vacancy, with the vacuum along +z.", "each": [{"state": "the starting surface", "formula": "Zn₄₉F₉₈", "bonded_neighbours_Å": {"Zn145": "F146 1.90, F147 1.90, F131 2.05, F130 2.05, F100 2.15"}, "bonds_that_tie_it_to_the_surface_Å": {"Zn145": [1.9, 1.9, 2.05, 2.05, 2.15]}, "bader_charges_e": {"Zn145": 1.5}, "gap_eV": {"r²SCAN+rVV10": 3.8, "HSE06-D3(BJ)": 5.57}, "band_edges_from_the_vacuum_eV": {"r²SCAN+rVV10": {"highest_filled": -8.2, "lowest_empty": -4.39}, "HSE06-D3(BJ)": {"highest_filled": -9.48, "lowest_empty": -3.92}}, "dipole_e_Å": 0.12, "positions_Å": "F100 11.35 7.80 13.61; F130 13.14 6.45 15.10; F131 13.14 9.15 15.11; Zn145 11.72 7.80 15.73; F146 10.47 6.38 15.80; F147 10.47 9.23 15.80"}, {"state": "the surface with 1 acac on its Zn atom and 1 F fewer", "formula": "Zn₄₉C₅H₇O₂F₉₇", "other_starts_relaxed_by_dft_lie_higher_by_eV": [0.0], "bonded_neighbours_Å": {"Zn145": "O147 1.90, O153 2.04, F146 1.94, F130 2.06, F131 2.24"}, "bonds_that_tie_it_to_the_surface_Å": {"Zn145": [1.94, 2.06, 2.24]}, "ligands'_bonds_to_metal_atoms_Å": ["acac: O147–Zn145 1.90, O153–Zn44 2.03, O153–Zn145 2.04"], "rise_from_its_starting_place_Å": 0.3, "bader_charges_e": {"Zn145": 1.47, "O147": -1.21, "O153": -1.24, "sum over the ligands": -0.62}, "gap_eV": {"r²SCAN+rVV10": 2.74, "HSE06-D3(BJ)": 3.69}, "dipole_e_Å": 0.76}, {"state": "the surface with 2 acac on its Zn atom and 2 F fewer", "formula": "Zn₄₉C₁₀H₁₄O₄F₉₆", "other_starts_relaxed_by_dft_lie_higher_by_eV": [0.73], "bonded_neighbours_Å": {"Zn144": "O166 1.91, O152 2.00, O160 2.06, F129 2.04, F97 2.22"}, "bonds_that_tie_it_to_the_surface_Å": {"Zn144": [2.04, 2.22]}, "ligands'_bonds_to_metal_atoms_Å": ["acac: O146–Zn44 1.94, O152–Zn43 2.01, O152–Zn144 2.00", "acac: O160–Zn42 2.07, O160–Zn144 2.06, O166–Zn144 1.91"], "rise_from_its_starting_place_Å": 0.27, "bader_charges_e": {"Zn144": 1.45, "O146": -1.24, "O152": -1.25, "O160": -1.24, "O166": -1.22, "sum over the ligands": -1.26}, "gap_eV": {"r²SCAN+rVV10": 2.74, "HSE06-D3(BJ)": 3.73}, "band_edges_from_the_vacuum_eV": {"r²SCAN+rVV10": {"highest_filled": -5.86, "lowest_empty": -3.12}, "HSE06-D3(BJ)": {"highest_filled": -6.36, "lowest_empty": -2.63}}, "dipole_e_Å": 1.27, "positions_Å": "Zn42 9.96 3.08 13.94; Zn43 9.90 6.31 13.91; Zn44 10.02 9.37 13.94; F97 11.28 4.69 13.82; F129 13.05 6.08 15.13; Zn144 11.66 4.85 16.00; O146 10.15 9.09 15.85; C147 9.27 8.93 16.73; C148 8.66 10.14 17.38; C149 8.83 7.66 17.19; C150 9.27 6.42 16.80; C151 8.69 5.20 17.43; O152 10.21 6.22 15.89; H153 9.11 11.05 16.97; H154 8.81 10.11 18.46; H155 7.59 10.15 17.18; H156 8.05 7.67 17.93; H157 7.90 5.45 18.14; H158 9.48 4.64 17.96; H159 8.28 4.54 16.66; O160 10.52 3.14 15.93; C161 10.68 2.22 16.83; C162 10.04 0.88 16.60; C163 11.41 2.38 18.00; C164 12.16 3.50 18.42; C165 12.89 3.43 19.73; O166 12.30 4.59 17.78; H167 10.74 0.29 15.99; H168 9.07 0.98 16.09; H169 9.90 0.34 17.53; H170 11.43 1.53 18.66; H171 12.77 2.47 20.23; H172 12.53 4.23 20.37; H173 13.95 3.62 19.55"}, {"state": "Hacac", "formula": "C₅H₈O₂", "bonded_neighbours_Å": {"H1": "O8 1.03"}, "bader_charges_e": {"H1": 0.65, "O8": -1.2}}, {"state": "HF", "formula": "HF", "bonded_neighbours_Å": {"H1": "F2 0.92"}, "bader_charges_e": {"H1": 0.72, "F2": -0.72}}, {"state": "the surface without its Zn atom and 2 F", "formula": "Zn₄₈F₉₆", "bonded_neighbours_Å": {"F100": "Zn43 2.00, Zn44 2.00, Zn24 2.08", "F130": "Zn24 1.93, Zn22 1.93", "F131": "Zn24 1.93, Zn26 1.93", "Zn43": "F87 1.96, F100 2.00, F97 2.00, F120 2.00, F123 2.00", "Zn44": "F91 1.96, F103 2.00, F100 2.00, F123 2.00, F126 2.00"}, "gap_eV": {"r²SCAN+rVV10": 3.8, "HSE06-D3(BJ)": 5.56}, "dipole_e_Å": -0.01, "positions_Å": "Zn43 9.97 6.24 13.81; Zn44 9.97 9.36 13.81; F100 11.21 7.80 13.89; F130 13.21 6.24 15.13; F131 13.22 9.36 15.13"}, {"state": "Zn(acac)₂", "formula": "ZnC₁₀H₁₄O₄", "bonded_neighbours_Å": {"Zn1": "O16 1.93, O8 1.93, O22 1.93, O2 1.93"}, "bader_charges_e": {"Zn1": 1.39, "O2": -1.23, "O8": -1.23, "O16": -1.23, "O22": -1.23}, "homo_lumo_gap_eV": {"r²SCAN+rVV10": 3.7, "HSE06-D3(BJ)": 4.59}, "positions_Å": "Zn1 9.70 10.37 11.34; O2 8.14 11.07 12.24; C3 8.20 11.60 13.40; C4 6.89 12.09 13.95; C5 9.37 11.75 14.17; C6 10.66 11.35 13.80; C7 11.80 11.60 14.76; O8 10.99 10.79 12.71; H9 6.99 12.54 14.93; H10 6.20 11.25 13.99; H11 6.47 12.81 13.25; H12 9.25 12.23 15.13; H13 11.48 12.09 15.67; H14 12.55 12.22 14.26; H15 12.27 10.65 15.00; O16 9.61 8.52 10.81; C17 9.77 8.15 9.61; C18 9.66 6.67 9.37; C19 10.02 8.99 8.52; C20 10.15 10.39 8.56; C21 10.43 11.14 7.29; O22 10.05 11.12 9.60; H23 9.80 6.39 8.33; H24 8.68 6.33 9.71; H25 10.41 6.16 9.99; H26 10.13 8.52 7.55; H27 11.36 11.70 7.40; H28 9.64 11.87 7.12; H29 10.50 10.48 6.42"}, {"state": "ZnF₂", "formula": "ZnF₂", "bonded_neighbours_Å": {"Zn1": "F3 1.71, F2 1.71"}, "bader_charges_e": {"Zn1": 1.36, "F3": -0.68}}, {"state": "Sn(acac)₂", "formula": "SnC₁₀H₁₄O₄", "bonded_neighbours_Å": {"Sn1": "O8 2.15, O22 2.15, O2 2.26, O16 2.26"}, "bader_charges_e": {"Sn1": 1.45, "O22": -1.25}}, {"state": "SnF(acac)", "formula": "SnC₅H₇O₂F", "bonded_neighbours_Å": {"Sn1": "F2 1.96, O9 2.13, O3 2.13"}, "bader_charges_e": {"Sn1": 1.44, "F2": -0.76, "O9": -1.25}}]}, "run_times": ["r²SCAN+rVV10 relaxation in our DFT code, with the learned potential PET-MAD choosing the steps, 7 runs (144 to 173 atoms): 62 to 665 s each on 16 vCPUs (AMD EPYC, Intel Xeon).", "r²SCAN+rVV10 single point in our DFT code, with a search for lower electronic states, 7 runs (144 to 173 atoms): 62 to 324 s each on 16 vCPUs (AMD EPYC, Intel Xeon).", "search for low forms with the learned potential PET-MAD and D3(BJ), 8 runs (144 to 173 atoms): 1,535 to 6,324 s each on 16 vCPUs (AMD EPYC, Intel Xeon).", "rev-vdW-DF2 single point in our DFT code, with a search for lower electronic states, 5 runs (144 to 173 atoms): 82 to 336 s each on 16 vCPUs (Intel Xeon).", "RPBE single point in our DFT code, with a search for lower electronic states, 5 runs (144 to 173 atoms): 43 to 118 s each on 16 vCPUs (AMD EPYC, Intel Xeon).", "HSE06-D3(BJ) single point in our DFT code, with a search for lower electronic states, 5 runs (144 to 173 atoms): 328 to 918 s each on 16 vCPUs (AMD EPYC, Intel Xeon).", "ωB97M-V single point in our DFT code, with a search for lower electronic states, 3 runs (144 to 147 atoms): 1,286 to 1,938 s each on 16 vCPUs (AMD EPYC, Intel Xeon).", "a run of our DFT code that needed more memory, 2 runs (160 to 173 atoms): 1,156 to 1,637 s each on 16 vCPUs (AMD EPYC, Intel Xeon).", "ωB97M-V single point in our DFT code, with a search for lower electronic states (160 atoms): 2,250 s on 32 vCPUs (Intel Xeon).", "ωB97M-V single point in our DFT code, with a search for lower electronic states (173 atoms): 50 s on one H100.", "search for a molecule's low forms with the learned potential OrbMol-v2, 6 runs (2 to 29 atoms): 10 to 932 s each on 8 vCPUs (AMD EPYC).", "r²SCAN+rVV10 relaxation of a molecule in our DFT code, with the learned potential OrbMol-v2 choosing the steps, 6 runs (2 to 29 atoms): 12 to 823 s each on 16 vCPUs (AMD EPYC).", "r²SCAN+rVV10 single point of a molecule in our DFT code, with a search for lower electronic states, 4 runs (2 to 16 atoms): 30 to 53 s each on 8 vCPUs (AMD EPYC).", "rev-vdW-DF2 single point of a molecule in our DFT code, with a search for lower electronic states, 4 runs (2 to 16 atoms): 16 to 34 s each on 8 vCPUs (AMD EPYC).", "RPBE single point of a molecule in our DFT code, with a search for lower electronic states, 4 runs (2 to 16 atoms): 9 to 20 s each on 8 vCPUs (AMD EPYC).", "HSE06-D3(BJ) single point of a molecule in our DFT code, with a search for lower electronic states, 4 runs (15 to 29 atoms): 13 to 19 s each on one H200.", "ωB97M-V single point of a molecule in our DFT code, with a search for lower electronic states, 4 runs (15 to 29 atoms): 21 to 29 s each on one H200.", "HSE06-D3(BJ) single point of a molecule in our DFT code, with a search for lower electronic states, 2 runs (2 to 3 atoms): 19 to 22 s each on 8 vCPUs (AMD EPYC).", "ωB97M-V single point of a molecule in our DFT code, with a search for lower electronic states, 2 runs (2 to 3 atoms): 60 to 66 s each on 8 vCPUs (AMD EPYC).", "r²SCAN+rVV10 single point of a molecule in our DFT code, with a search for lower electronic states, 2 runs (29 atoms): 42 to 47 s each on 16 vCPUs (AMD EPYC).", "rev-vdW-DF2 single point of a molecule in our DFT code, with a search for lower electronic states, 2 runs (29 atoms): 32 to 34 s each on 16 vCPUs (AMD EPYC).", "RPBE single point of a molecule in our DFT code, with a search for lower electronic states, 2 runs (29 atoms): 17 s each on 16 vCPUs (AMD EPYC).", "r²SCAN+rVV10 single point of the bulk crystal in our DFT code, with a search for lower electronic states (6 atoms): 3 s on 16 vCPUs (AMD EPYC).", "rev-vdW-DF2 single point of the bulk crystal in our DFT code, with a search for lower electronic states (6 atoms): 4 s on 16 vCPUs (AMD EPYC).", "RPBE single point of the bulk crystal in our DFT code, with a search for lower electronic states (6 atoms): 3 s on 16 vCPUs (AMD EPYC).", "HSE06-D3(BJ) single point of the bulk crystal in our DFT code, with a search for lower electronic states (6 atoms): 47 s on 16 vCPUs (AMD EPYC).", "ωB97M-V single point of the bulk crystal in our DFT code, with a search for lower electronic states (6 atoms): 15 s on one H200."]}